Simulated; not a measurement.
{"formula": "RbPbAsCl6", "space_group": "P312", "property": "effective masses", "method": {"name": "r²SCAN+rVV10 without spin–orbit coupling or phonons, as the bare bands' conductivity masses, averaged over each edge's carriers at 300 K", "program": "The DFT code and BoltzTraP2 26.3.1"}, "notes": ["A carrier's mass is the harmonic mean over directions.", "The distance to the next band is the least at one k-point, among the states within 0.1 eV of the edge.", "A density-of-states mass gives the effective density of states at 300 K, and can lie under the conductivity mass where a band isn't parabolic.", "Spin–orbit coupling on its heavy atoms can change the masses markedly.", "The remaining notes are on the crystal's structure and ground state.", "Without spin–orbit coupling, the gap in r²SCAN+rVV10 of a halide of Tl or Pb is typically about 10% too narrow.", "With spin–orbit coupling a gap in r²SCAN+rVV10 is usually too narrow, so it needn't be nearer the real one than the gap without."], "caution": "Some of these results are doubtful; see the notes after them.", "values": {"electron_mass_mₑ": 0.98, "electron_masses_by_direction_mₑ": {"in the ab plane": 0.84, "along c": 1.5}, "electron_density_of_states_mass_mₑ": 0.91, "effective_density_of_conduction_states_at_300_K_per_cm3": 2.2e+19, "conduction_bottom_at": "A", "distance_to_the_next_conduction_band_eV": 0.46, "hole_mass_mₑ": 5.3, "hole_masses_by_direction_mₑ": {"in the ab plane": 7.0, "along c": 3.5}, "hole_density_of_states_mass_mₑ": 4.4, "effective_density_of_valence_states_at_300_K_per_cm3": 2.3e+20, "valence_top_at": "A", "distance_to_the_next_valence_band_eV": 0.2}, "structure": {"cell": {"a": 7.077, "c": 6.743}, "sites": [["Rb", "1a", 0, 0, 0], ["Pb", "1d", "1/3", "2/3", 0.5], ["As", "1f", "2/3", "1/3", 0.5], ["Cl", "6l", 0.3894, 0.0402, 0.721]], "relaxed_in": "r²SCAN+rVV10", "starting_structure": "a calculated one from the Alexandria database"}, "ground_state": {"method": "r²SCAN+rVV10", "program": "dft", "energy_above_hull_meV_per_atom": 103, "magnetic_order": "none"}, "notes_on_the_results": {"on_the_method": {"known_error": "We have no test on bands as narrow as its holes', whose masses depend strongly on the functional, and whose real carriers often hop as small polarons."}}, "run_times": {"this_property": ["r²SCAN+rVV10 single point with band energies, 2 runs (9 atoms, 4×4×4 k-mesh): 13 s (bands at 48 k-points) and 14 s (bands at 34 k-points) on 4 vCPUs (Intel Xeon).", "r²SCAN+rVV10 single point with band energies, 3 runs (9 atoms, 4×4×4 k-mesh): from 7 s (bands at 114 k-points) to 26 s (bands at 320 k-points) on 16 vCPUs (Intel Xeon), summing to 52 s.", "BoltzTraP2, band interpolation and Boltzmann transport (9 atoms, 3 bands, 172 irreducible k-points): 3 s on 4 vCPUs (Intel Xeon).", "Together these used 16 vCPU-minutes."]}}